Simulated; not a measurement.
{"formula": "NaH", "space_group": "Fm-3m", "property": "relaxed structure and ground state", "method": {"name": "PBE+D3", "program": "dft", "in_general": "The crystal is relaxed with density functional theory in a plane-wave PAW code, using PBE+D3, with spin. That is PBE, a GGA functional, with the D3(BJ) correction for dispersion forces. DFT starts from a learned potential's guess (PET-MAD or PET-OMat) where that lies near the starting structure, and from the starting structure too where the guess goes far. A few collinear magnetic orders are tried wherever a moment survives, and the relaxation keeps the starting symmetry unless such an order lowers it. All this is at 0 K, for perfectly ordered crystals, without zero-point energy, spin–orbit coupling or a Hubbard U."}, "structure": {"cell": {"a": 4.718}, "sites": [["Na", "4a", 0, 0, 0], ["H", "4b", 0.5, 0.5, 0.5]], "relaxed_in": "PBE+D3", "starting_structure": "a measured one from the Crystallography Open Database", "before_relaxation": {"space_group": "Fm-3m", "cell": {"a": 4.88}, "sites": [["Na", "4a", 0, 0, 0], ["H", "4b", 0.5, 0.5, 0.5]]}}, "values": {"volume_Å3_per_atom": 13.12, "density_g_per_cm3": 1.52, "formation_energy_eV_per_atom": -0.264, "band_gap_eV": 3.89, "least_direct_gap_eV": 4.78, "magnetic_order": "none"}, "measured": ["Measured at an unlisted temperature: a = 4.880 Å (Wyckoff, Crystal Structures, volume 1, 1963; COD 9008680). The relaxed volume is 9.6% smaller."], "notes_on_the_results": {"notes": ["Relaxed NaH: space group Fm-3m, 2 atoms in the primitive cell, 13.12 Å³ per atom, 1.52 g/cm³", "Neighbours: Na has 6 H at 2.36 Å [NaH₆ octahedron]. H has 6 Na at 2.36 Å. The shortest Na–Na distance is 3.34 Å.", "Formation energy: −0.264 eV per atom, from bcc Na (space group Im-3m) and H₂ molecules.", "Magnetism: no moments survive from a start with parallel spins.", "Band gap (PBE+D3): 3.89 eV, indirect, from W to L. The least direct gap is 4.78 eV, at L."]}, "run_times": {"this_calculation": ["PBE+D3 single point, 2 runs (2 atoms): 1 s (7×7×7 k-mesh, spin-polarised) and 1 s (11×11×11 k-mesh) on 4 vCPUs (Intel Xeon).", "PBE+D3 relaxation (2 atoms, 7×7×7 k-mesh, 4 steps): 1 s on 4 vCPUs (Intel Xeon).", "PBE+D3 single point with band energies, 2 runs (2 atoms, 7×7×7 k-mesh): 1 s (bands at 74 k-points) and 1 s (bands at 6 k-points) on 4 vCPUs (Intel Xeon).", "s-dftd3, D3 dispersion energies at several volumes (2 atoms): 1 s on 4 vCPUs (AMD EPYC).", "Together these used 24 vCPU-seconds."]}}